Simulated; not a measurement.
{"formula": "SrCrO3", "space_group": "P4/mmm", "property": "relaxed structure and formation energy", "method": {"name": "r²SCAN+U (U = 1 eV on Cr)", "program": "dft", "known_error": "On oxides and halides with a U in our tests, it missed measured formation enthalpies by 0.03 eV per atom and volumes by 1% on average."}, "notes": ["A learned potential took the relaxation's first steps, and DFT finished it. No distortion of lower symmetry was looked for, except any that an order of spins or orbitals brings, so the crystal may be unstable against one.", "The hull is built from a list of measured and predicted phases of these elements, in the same method. Most of those were relaxed by a learned potential and then loosely by DFT, which in a few left the potential's cell as it was.", "The energies of the metals with a U, and of O₂, F₂ and Cl₂, each have a shift that is fitted to measured formation enthalpies.", "The states at the Fermi level are averaged over about 0.1 eV.", "A label such as O1 counts that element's sites, in the structure's order.", "The formation energy is relative to fcc Sr (ferromagnetic in r²SCAN+U, unlike the real metal; the moments lower it by about 8 meV per atom), Cr's fitted energy and O₂'s fitted energy.", "r²SCAN+U can choose the wrong magnetic order, or give one to a crystal that really has none.", "With a U, an order of the d orbitals can distort a crystal far more than it really does."], "caution": "Some of these results are doubtful; see the notes after them.", "values": {"formation_energy_eV_per_atom": -2.619, "energy_above_hull_meV_per_atom": 46, "band_gap_eV": 0.0, "states_at_fermi_level_per_eV_per_atom": 0.57, "unenhanced_sommerfeld_coefficient_mJ_per_K2_per_mol_of_atoms": 1.34, "density_g_per_cm3": 5.6, "volume_Å3_per_atom": 11.13, "magnetic_order": "antiferromagnetic", "kind_of_order_is_decided_in_this_method": false, "net_moment_μB_per_formula_unit": 0.0, "dimensions_of_bonding": 3, "is_polar": false, "nearest_neighbours_Å": {"Cr–O": 1.89, "Sr–O": 2.68}, "neighbours": {"Sr": "12 O (4 at 2.68 and 8 at 2.71 Å) [SrO₁₂ cuboctahedron]", "Cr": "6 O (4 at 1.89 and 2 at 1.94 Å) [CrO₆ octahedron]", "O1": "2 Cr at 1.94 Å (180° apart) and 4 Sr at 2.68 Å", "O2": "2 Cr at 1.89 Å (180° apart) and 4 Sr at 2.71 Å"}, "shortest_distances_of_other_pairs_Å": {"Sr–Cr": 3.31, "Sr–Sr": 3.79, "Cr–Cr": 3.79}, "lowest_mixture_of_other_formulas": [{"formula": "Sr3Cr2O8", "space_group": "C2", "share_of_atoms": 0.65, "formation_energy_eV_per_atom": -2.668, "structure_is_from": "the Materials Project"}, {"formula": "SrCr2O4", "space_group": "Pmmn", "share_of_atoms": 0.35, "formation_energy_eV_per_atom": -2.66, "structure_is_from": "the Materials Project"}], "energy_above_that_mixture_meV_per_atom": 46}, "structure": {"cell": {"a": 3.786, "c": 3.883}, "sites": [["Sr", "1a", 0, 0, 0], ["Cr", "1d", 0.5, 0.5, 0.5], ["O", "1c", 0.5, 0.5, 0], ["O", "2e", 0, 0.5, 0.5]], "relaxed_in": "r²SCAN+U (U = 1 eV on Cr)", "before_relaxation": {"source": "a calculated one from the Materials Project", "space_group": "Pm-3m", "cell": {"a": 3.893}, "sites": [["Sr", "1a", 0, 0, 0], ["Cr", "1b", 0.5, 0.5, 0.5], ["O", "3c", 0, 0.5, 0.5]]}}, "notes_on_the_results": {"notes": ["A like structure relaxes to a lower minimum, which may have another magnetic order, so the kind of order isn't decided.", "The crystal's structure is within 0.1 Å of space group Pm-3m.", "The crystal's relaxation began in space group Pm-3m with 5 atoms in the primitive cell, and didn't keep that symmetry.", "Another structure of this formula, one built by analogy with a form of SrMoO₃, in space group P4/mmm, which starts out like the crystal and relaxes to a lower minimum, lies 14 meV per atom below the crystal. That structure has a formation energy of −2.633 eV per atom and 11.1 Å³ per atom, and is listed with 10 atoms in its primitive cell. On its own mesh of k-points, that structure's gap is 0.3 eV in r²SCAN+U (a full calculation may find another magnetic order, and a gap that differs by about 1 eV).", "The Cr ions lie on a symmetry axis and, by a rough count from the net moment, may have their d level partly filled. Uniform strains that split it led to no clearly lower state, but no run started from a Jahn–Teller distortion that alternates from ion to ion. So r²SCAN+U could have missed a gap that needs such a distortion, or an order of the orbitals or charges.", "Occupations of the d shells' natural orbitals, out of 1 for each spin, with U = 1 eV on Cr: Cr, majority 0.89 × 2, 0.64, 0.38, 0.36 and minority 0.31 × 2, 0.18 × 3.", "The electrons with a U may settle in several states, and this is the lowest that a search found in this cell. The orbitals with a U have less symmetry than the starting structure, and the atoms were free to follow.", "The crystal comes out as a metal with its U, which suits insulators: a U favours moments, and an order of charges or orbitals that would open a gap can be missed."]}, "run_times": {"relaxation_and_ground_state": ["r²SCAN+U single point, 35 runs: from 2 s (5 atoms, 500 k-points, light settings) to 1.8 min (10 atoms, 810 k-points, spin-polarised) on 4 vCPUs, summing to 11 min.", "r²SCAN+U single point, 4 runs (spin-polarised, light settings): from 5 s (10 atoms, 250 k-points) to 3.1 min (20 atoms, 256 k-points) on 16 vCPUs, summing to 4.4 min.", "r²SCAN+U search for the lowest filling of the orbitals, 3 runs (spin-polarised, light settings): from 7 s (10 atoms, 32 k-points) to 20 s (5 atoms, 54 k-points) on 4 vCPUs, summing to 42 s.", "r²SCAN+U relaxation, 2 runs (5 atoms, spin-polarised): 57 s (686 k-points, 5 steps) and 1.7 min (640 k-points, 6 steps) on 4 vCPUs (Intel Xeon).", "r²SCAN+U relaxation, 4 runs (spin-polarised): from 10 s (5 atoms, 686 k-points, 2 steps) to 2.0 min (10 atoms, 384 k-points, 6 steps) on 16 vCPUs (AMD EPYC), summing to 2.8 min.", "r²SCAN+U single point with band energies (10 atoms, 810 k-points, bands at 175 k-points, spin-polarised): 13 s on 16 vCPUs (AMD EPYC).", "Together these used 2.9 vCPU-hours."]}}